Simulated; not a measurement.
{"fragment": "cyclo[CCCCH(O)CH]", "formula": "C5H2O", "face": "Ru(10-15)", "about": "Part of a network of reactions for the thermal atomic layer deposition of Ru on itself. The slab was cut from the crystal at rev-vdW-DF2's lattice (a = 2.711, c = 4.276 Å), and is 7.2 Å thick, with its lowest 50% of atoms held. It has narrow (0001) terraces, between steps of both close-packed sorts. In rev-vdW-DF2's tests of this slab with Cl, CO and an adatom, a finer k-mesh than the energies' moved an energy of adsorption by up to 0.01 eV (0.6%), a wider cell (where the site was the same) by 0.01 eV (0.6%), and more held layers by 0.13 eV (7.0%), where the percentages are of those energies' mean size.", "method": "Plane-wave PAW DFT. rev-vdW-DF2 made the structures and vibrations, from starts that learned potentials proposed, and r²SCAN+rVV10, optB88-vdW and RPBE are single points on those structures. optB88-vdW is close kin to rev-vdW-DF2, so their agreement shows little, and RPBE has no dispersion, so it binds large fragments too weakly. A star marks what is adsorbed. Each fragment is alone in its cell on a clean face, where a film that grows is crowded and rough. Energies are electronic, with no zero-point energy unless they say so. The slab is Ru80, with its lowest 40 atoms held, in a cell of 1.35 nm² by 22.5 Å, with a dipole correction. Its k-mesh is 2×2 shifted for structures and 3×3 for energies, which are extrapolated from a Gaussian smearing of 0.2 eV. Each energy had a search for lower electronic states. rev-vdW-DF2's also tested for a magnet, and the other methods have spin only where it found one. Free molecules and solids were relaxed in rev-vdW-DF2 too, in cells and meshes of their own, and each method has one cutoff for them and the slab. Atoms count as bonded within 1.22 times the sum of their covalent radii plus 0.1 Å, and hollows of different stacking aren't told apart. Wavenumbers are with the slab held still, so by the reduced mass the stretch of a bond to one of its atoms is too low, by up to about half where that atom is much the lighter.", "search": "The learned potential PET-MAD relaxed 112 starts, which were made by docking it at random sites. It then tried 96 changes to the lowest. Another learned potential relaxed 144 more starts. DFT relaxed 3 of the proposed structures.", "known_errors": ["Against 9 binding energies of H, O and small molecules on Ru, Rh and Ir, derived from measurements, the mean absolute error was 0.33 eV (29% of the mean size) in rev-vdW-DF2, 0.49 (43%) in r²SCAN+rVV10, 0.33 (29%) in optB88-vdW and 0.29 (25%) in RPBE. In rev-vdW-DF2, all of them were too strong. RPBE's error is mostly that of NH₃ and two alkanes, which it binds too weakly or not at all. In rev-vdW-DF2, 7 differences between them of over 0.2 eV (0.61 on average) were 25% off, and 100% had the right sign. So rev-vdW-DF2 missed our pass mark (0.2 eV and 25%, with differences under 50% off and 85% right in sign). Trends between faces are barely tested. No measured case had a halogen, a precursor or a large ligand, or was on Mo or a compound.", "A random 75 early fragments were searched again, about three times as hard and from another seed. In rev-vdW-DF2 that found a state over 0.1 eV lower (3% of a mean formation energy) in 6 of them, by at most 0.8 eV. The larger ones among them had had about 50 to 65 starts on PET-MAD, where later ones have 112."], "first_starts_that_became_something_else_on_PET-MAD": {"cyclo[C(O)CCCCH]* + H*": 16, "CCCCHCHO*": 6, "CCHCH(O)CC*": 5, "CCCCHCO* + H*": 3, "others": 4}, "formation_energy_eV": {"reaction": "H2O(g) + 5 CH4(g) → cyclo[CCCCH(O)CH]* + 10 H2(g)", "rev-vdW-DF2": 5.67, "r²SCAN+rVV10": 6.31, "optB88-vdW": 5.85, "RPBE": 7.97, "range": "2.30 eV, 36% of their mean size (0.64 eV without RPBE)", "signs": "agree"}, "in_rev-vdW-DF2": {"bonded": "O to 2 Ru; C to 3 Ru (×2); C to 2 Ru; C to 1 Ru", "bonds_to_the_slab_Å": {"O1–Ru(s)": [2.06, 2.26], "C4–Ru(s)": [2.07, 2.14, 2.37], "C5–Ru(s)": [2.1, 2.14, 2.25], "C6–Ru(s)": [2.08, 2.21], "C7–Ru(s)": [2.13]}, "own_bonds_Å": {"O1–C2": 1.47, "C2–H3": 1.1, "C2–C4": 1.53, "C4–C5": 1.49, "C5–C6": 1.48, "C2–C7": 1.54, "C6–C7": 1.46, "C7–H8": 1.09}, "bader_charge_e": -1.58, "bader_charges_e": {"O1": -0.93, "C2": 0.45, "H3": 0.05, "C4": -0.36, "C5": -0.41, "C6": -0.27, "C7": -0.15, "H8": 0.06}, "work_function_eV": {"clean": 4.87, "with_it": 4.71}, "d_band_centre_of_the_bonded_atoms_when_clean_eV": -1.45, "largest_move_of_a_slab_atom_Å": 0.15, "wavenumbers_cm-1": "193 197 282 323 363 395 421 481 565 578 715 725 791 806 853 886 956 1005 1094 1140 1217 1245 2931 3059", "poses_and_their_eV_above_it_on_the_structures_mesh": [["O to 2 Ru; C to 3 Ru (×2); C to 2 Ru; C to 1 Ru", 0.0], ["O to 1 Ru; C to 2 Ru (×2); C to 3 Ru; C to 1 Ru", 0.02]], "structure_Å": "O1 0.00 0.00 0.78; C2 -0.55 1.23 1.38; H3 -1.04 0.90 2.31; C4 -1.54 1.86 0.39; C5 -1.14 3.26 0.13; C6 0.11 3.56 0.87; C7 0.48 2.35 1.59; H8 1.09 2.35 2.50; Ru(s) -0.44 -0.55 -1.36; Ru(s) 1.84 -0.25 -0.12; Ru(s) -0.65 2.11 -1.55; Ru(s) -2.80 0.62 -0.69; Ru(s) -3.14 3.27 -0.63; Ru(s) -1.00 4.85 -1.46; Ru(s) 1.24 5.04 -0.06; Ru(s) 1.71 2.40 -0.14"}, "run_times": ["a search for a fragment's poses with the learned potential PET-MAD (88 atoms): 712 s on 16 vCPUs (Intel Xeon).", "relaxations with a learned potential, and not DFT (88 atoms): 25 s on one shared H100.", "rev-vdW-DF2 relaxation of a slab, 4 runs (80 to 88 atoms): 45 to 246 s each on 16 vCPUs (AMD EPYC, Intel Xeon).", "rev-vdW-DF2 single point on a slab, with a search for lower electronic states, 4 runs (80 to 88 atoms): 29 to 484 s each on 16 vCPUs (AMD EPYC).", "r²SCAN+rVV10 single point on a slab, with a search for lower electronic states, 2 runs (80 to 88 atoms): 156 to 674 s each on 16 vCPUs (AMD EPYC, Intel Xeon).", "optB88-vdW single point on a slab, with a search for lower electronic states, 2 runs (80 to 88 atoms): 54 to 87 s each on 16 vCPUs (AMD EPYC).", "RPBE single point on a slab, with a search for lower electronic states, 2 runs (80 to 88 atoms): 37 to 60 s each on 16 vCPUs (AMD EPYC).", "rev-vdW-DF2 force constants of an adsorbate by finite differences in the DFT code, 2 runs (88 atoms): 476 to 523 s each on 16 vCPUs (AMD EPYC)."]}